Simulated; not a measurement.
{"formula": "K2VCl4F2", "space_group": "C2/m", "property": "a calculation that gave no result", "of": {"calculation": "magnetocrystalline anisotropy", "settings": {"functional": "r2SCAN", "self-consistent": false}}, "method": {"name": "magnetocrystalline anisotropy, for the crystal as relaxed in r²SCAN+U (U = 1 eV on V)", "program": "dft"}, "notes": ["The remaining notes are on the crystal's structure and ground state.", "In our tests on five chlorides and bromides, the gap in r²SCAN with a U was up to 1.5 eV too narrow. We have tested no fluoride, whose gap may be several eV too narrow.", "r²SCAN+U can choose the wrong magnetic order, or give one to a crystal that really has none.", "A U can give moments to a compound with one d electron that really has none, as it does the metal SrVO₃, and VO₂, whose ions really pair."], "structure": {"cell": {"a": 10.791, "b": 6.967, "c": 5.384, "beta": 98.48}, "sites": [["K", "4i", 0.3373, 0, 0.6901], ["V", "2a", 0, 0, 0], ["Cl", "8j", 0.1, 0.2426, 0.7973], ["F", "4i", 0.128, 0, 0.2493]], "relaxed_in": "r²SCAN+U (U = 1 eV on V)", "starting_structure": "a calculated one from the Alexandria database"}, "ground_state": {"method": "r²SCAN+U", "program": "dft", "energy_above_hull_meV_per_atom": 14, "magnetic_order": "antiferromagnetic"}, "notes_on_the_results": {"notes": ["The anisotropy is not settled, since second variation couldn't be solved, and self-consistent runs alone aren't made for an order of so low a symmetry. The finest k-mesh has 30 points, with a smearing of 0.05 eV.", "The remaining notes are on the crystal's structure and ground state.", "The crystal lies 14 meV per atom above another structure of this formula, one from our own calculations in space group C2/m too but with its atoms arranged differently."]}, "run_times": {"this_calculation": ["r²SCAN single point with force-theorem magnetic anisotropy, stopped by an error (18 atoms, 30 k-points, spin-polarised): 43 s on 16 vCPUs (Intel Xeon).", "r²SCAN single point (18 atoms, 30 k-points, spin-polarised): 20 s on 16 vCPUs (Intel Xeon).", "pymatgen, Ewald sums of magnetic dipoles: 1 s on 4 vCPUs (AMD EPYC).", "Together these used 17 vCPU-minutes."]}}